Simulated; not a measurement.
{"title": "A matched pair for the selective deposition of HfO₂: HfCl₄, with OctSH as the inhibitor, on Cu(111) and on HfO₂", "precursor": "HfCl₄ [hafnium tetrachloride]", "inhibitor": "OctSH [1-octanethiol]", "co-reactant": "H₂O [water]", "series": ["Selective deposition: HfCl₄ [hafnium tetrachloride], after each inhibitor, on two surfaces. The first is bare Cu(111), and the second is amorphous HfO₂ with 6.7 OH per nm²"], "method": "Plane-wave PAW DFT, on periodic slabs. Learned potentials quenched any glass and proposed the poses and paths, and r²SCAN+rVV10 refined the lowest, so it gives the structures, bond lengths and charges. The other functionals' energies are single points on those structures, with hybrids only where the slab has a gap. A lower pose or path may exist, and only a few sorts of first reaction were searched. On a layer those were up to three sorts at what is left of the surface, and one attack on the inhibitor.", "known_errors": "Such calculations failed our test of whether they predict a measured selectivity. A kinetic rule, which we fixed beforehand, turned their energies into a call of growth on one surface, on the other, or with no selectivity. It was right for 22 of 50 published cases (44%), where always saying “no selectivity” is right for 25. Of the 25 selective cases it got 6 and had 3 backwards, and it called 9 of the other 25 selective. Where all the functionals agreed it was right for 19 of 38. On 24 further cases it got 11, as does that same guess. This tests the slabs, the energies and that rule together, and says nothing of any one energy's accuracy. The simpler comparisons of rates that are given here weren't tested themselves, and neither they nor the methods' agreement should be read as a forecast of whether or where a film grows. Each surface is one small, ideal patch, which is taken to stay as it is. A rate is that of the most reactive site that was found, however scarce, so a face with few such sites can seem as reactive as one with many. Steps, grain boundaries, dirt, later reactions, the precursor's decomposition in the gas and the growth of nuclei are left out, so a ratio of first steps' rates isn't a film's selectivity. This method's transition states missed our check against measurements: r²SCAN+rVV10 put 18 of 19, mostly of small molecules on silicon and metals, lower against the gas than experiments do, and was off by 0.38 eV on average (76% of their mean size, or 3.7 decades in a rate at 250 °C), and rev-vdW-DF2 by 0.30 eV (59%). A second check judged r²SCAN+rVV10's mean errors by pass marks that we fixed beforehand. Its measurements are mostly of small molecules, and its desorptions mostly of weakly bound ones, near 200 K. The 55 free-energy barriers to desorption from metals were 22% off, mostly too high, which passes, but is no better than guessing one value for all (rev-vdW-DF2 was 30% off, mostly too low, and misses). Without Au and Ag r²SCAN+rVV10's error is 32%, which would miss. The 31 on bare oxides and graphite were 18% off, which passes (rev-vdW-DF2 was 29% off, and misses). The 20 prefactors of desorption were 1.5 decades off, mostly too high, which only just passes, but is no better than guessing one value for all. The 16 free-energy barriers to a first reaction on metals were 26% off, mostly too low, which misses (rev-vdW-DF2 was 26% off, mostly too low, and misses). The 14 free-energy barriers to a layer's decomposition on metals were 51% off, mostly too high, which misses, and is no better than guessing one value for all (rev-vdW-DF2 was 50% off, and misses). The worst was four times too high, in a perfect layer that left its fragments no free site, and 3 more layers gave no value. The 10 chances that a precursor reacts at a collision were 4.2 decades off, too high in 8, which misses, and is no better than guessing one value for all (rev-vdW-DF2 was 4.0 decades off, too high in 8, and misses). About half of those references are our estimates from the dose that saturates a face, whereas the calculation is for its best site. The 12 chances that H₂ or CH₄ reacts at a collision with a metal were 1.6 decades off, too high in 12, which passes (rev-vdW-DF2 was 1.0 decades off, too high in 10, and passes). The 43 full layers' densities were 27% off, which misses. On metals the outcome was right for 42 of 43 molecules that react on heating, and 18 of 27 that leave whole, which misses. Another 5 of its slowest cases hadn't ended. No rate was checked for a precursor of Mo, Ru or Hf, on a native oxide, or for any precursor on a layer.", "definitions": "Energies are electronic ones, in eV, with no zero-point term. A binding energy, a top and a reaction energy count from the surface and the molecule apart, and are negative where they lie lower. A reaction's top is its highest saddle, or what stands in for one, and its products may lie higher still. Its barrier is that top above the whole molecule's bound state, as it's given. No barrier was searched between that state and the gas or a path's start, so the desorption barrier is taken as the binding's size. A reaction's values are those of the site where its path was followed, and its product may lie lower at another. A table of the fastest reaction's rates takes each method's own fastest at each temperature. But on a layer each reaction's way in from the gas was followed too, and gives the top where it's the harder step. A layer's loss counts from the intact layer, with any co-reactant apart. It's that of one of the better-held molecules, so a weaker one may go sooner, and the last ones later. A method that has no value for it is given r²SCAN+rVV10's in the fates. Those and the uptakes are a freshly dosed layer's, before any co-reactant. A star marks what is bound to the surface, and ·H a molecule or ligand that has taken up a hydrogen.", "rates": {"about": "Rates are by transition-state theory, from each named method's energies on r²SCAN+rVV10's structures, with a value for each temperature. The spread is the range of the methods' logarithms. rev-vdW-DF2 and optB88-vdW are close kin, so their agreement shows little. Gases are ideal, with their translation, rigid rotation, symmetry number and spin. Calculated vibrations are r²SCAN+rVV10's harmonic ones, of the whole molecule and of the surface's light atoms that it engages. A small imaginary one counts as real, and any under 50 cm⁻¹ is raised to that. Vibrations from the clean face are r²SCAN+rVV10's harmonic ones for the same sort of state without the inhibitor, so they leave out any entropy that crowding takes. Estimated vibrations come from a rule of ours, which turns a gas's rigid motions into soft vibrations and is fitted to calculated ones, so their prefactors are only typical ones. On 919 calculated states, most of them outside that fit, it misses the free energy's thermal part by 12% on average (about 13-fold in a rate at 280 °C), and by far more with bulky ligands, so it's shifted to match a like calculated state where there is one. Every site is taken to cover 0.2 nm², to match the calculated one, to ignore its neighbours and to trap each molecule that strikes it while it's empty. Desorption follows from that by detailed balance. “At once” marks a constant over kT/h, about 10¹³ s⁻¹, where this theory fails and no spread is given. A reaction's rate is how fast an unreacted site is converted for good, if that were its only reaction. A product can fall back until its by-product leaves, or until a further step uses it up, which is assumed to take a second. Only the time that a site spends unreacted is counted, so a rate can exceed that step's. A layer's group that leaves as a molecule counts as lost only once it's in the gas. An H atom that splits off an arriving molecule on a metal is assumed not to return. The rate includes the wait for a molecule, so it can't exceed the collisions, and methods that all reach that limit may still differ on the barrier. Tunnelling, other conformers and a weakly bound molecule's free gliding are left out, so the spread isn't the whole error. These are single steps on an ideal face, and not rates of growth.", "celsius": [150, 250, 350], "pressures_Pa": {"precursor": 10, "inhibitor": 100, "co-reactant": 100}}, "surfaces": {"Cu(111)": {"is": "bare Cu(111)", "work_function_eV": {"r²SCAN+rVV10": 4.93}}, "HfO₂": {"is": "amorphous HfO₂ with 6.7 OH per nm²", "note": "This is one patch of 1.2 nm² of one glass, whose sites differ from each other and from other patches'.", "slab's_band_edges_from_the_vacuum_eV": {"r²SCAN+rVV10": {"highest_filled": -5.69}, "HSE06-D3(BJ)": {"highest_filled": -6.39, "lowest_empty": -1.07}}}}, "precursor_on_the_clean_surfaces": {"Cu(111)": {"cell": "0.88 nm², 64 atoms before the gas, 4×4 k-points and 510 eV", "whole_molecule": {"held_by": "4 bonds between its Hf and the face's Cu and 3 bonds between its Cl and the face's Cu", "shortest_distances_Å": {"its Hf to the face's Cu": 2.51, "its Cl to the face's Cu": 2.43}, "its_most_stretched_bond": "Hf–Cl, by 8%", "bader_charge_of_the_bound_molecule_e": -0.3, "binding_energy_eV": {"r²SCAN+rVV10": -1.24, "rev-vdW-DF2": -0.72, "optB88-vdW": -0.78, "spread": "0.52 eV (42%)"}, "vibrations": "calculated", "desorption": {"log10_prefactor_per_second_at_250_C": 16.5, "log10_rate_constant_per_second": {"r²SCAN+rVV10": [3.0, 5.6, 7.4], "rev-vdW-DF2": [9.2, 10.6, 11.6], "optB88-vdW": [8.5, 10.1, 11.1], "spread": [6.2, 5.0, 4.2]}}}, "fastest_reaction_by_r²SCAN+rVV10_at_250_C": {"equation": "HfCl₄ → HfCl₃* + Cl*", "doubts": ["Some of these results are doubtful; see the notes after them."], "sort": "scission of its Hf–Cl bond", "lengths_at_its_top_Å": {"Hf–Cl, parting": 2.95}, "bader_charge_of_the_gas's_atoms_at_its_end_e": -0.21, "reaction_energy_eV": {"r²SCAN+rVV10": -1.19, "rev-vdW-DF2": -0.71, "optB88-vdW": -0.77, "spread": "0.48 eV (40%)"}, "vibrations": "calculated", "log10_prefactor_per_second_at_250_C": 12.8, "notes_on_the_results": {"doubts": ["By r²SCAN+rVV10 at 250 °C its product mostly falls back, so its rate rests on the assumed further step, and would be higher if that is quicker, as when its parts move apart on the metal or one of them desorbs."]}}}, "HfO₂": {"cell": "1.19 nm², 105 atoms before the gas, 1×1 k-points and 540 eV", "whole_molecule": {"held_by": "2 bonds between its Hf and the face's O, 1 bond between its Cl and the face's Hf and 2 hydrogen bonds between its Cl and the face's H", "shortest_distances_Å": {"its Hf to the face's O": 2.13, "its Cl to the face's Hf": 2.75, "its Cl to the face's H": 2.24}, "its_most_stretched_bond": "Hf–Cl, by 9%", "bader_charge_of_the_bound_molecule_e": -0.12, "binding_energy_eV": {"r²SCAN+rVV10": -2.85, "rev-vdW-DF2": -2.36, "optB88-vdW": -2.59, "HSE06-D3(BJ)": -3.03, "ωB97M-V": -3.01, "spread": "0.67 eV (24%)"}, "vibrations": "calculated", "desorption": {"log10_prefactor_per_second_at_250_C": 17.6, "log10_rate_constant_per_second": {"r²SCAN+rVV10": [-15.0, -8.7, -4.5], "rev-vdW-DF2": [-9.2, -4.1, -0.6], "optB88-vdW": [-11.9, -6.3, -2.5], "HSE06-D3(BJ)": [-17.2, -10.5, -6.0], "ωB97M-V": [-16.9, -10.3, -5.9], "spread": [8.0, 6.4, 5.4]}}}, "fastest_reaction_by_r²SCAN+rVV10_at_250_C": {"equation": "O–H* + HfCl₄ → O–HfCl₃* + HCl", "sort": "exchange of its Cl with the face's O–H", "lengths_at_its_top_Å": {"O–H, parting": 1.39, "H–Cl, forming": 1.43, "Hf–O, forming": 1.88}, "reaction_energy_with_the_by_product_in_the_gas_eV": {"r²SCAN+rVV10": -1.53, "rev-vdW-DF2": -1.23, "optB88-vdW": -1.38, "HSE06-D3(BJ)": -1.68, "ωB97M-V": -1.65, "spread": "0.45 eV (29%)"}, "desorption_barrier_of_the_by_product_eV": {"r²SCAN+rVV10": 0.39, "rev-vdW-DF2": 0.37, "optB88-vdW": 0.41, "HSE06-D3(BJ)": 0.42, "ωB97M-V": 0.34, "spread": "0.08 eV (21%)"}, "vibrations": "calculated", "log10_prefactor_per_second_at_250_C": 12.5}, "other_reactions": [{"equation": "HfCl₄ → HfCl₃* + Cl*", "r²SCAN+rVV10": {"reaction_energy_eV": -2.65}, "notes_on_the_results": {"doubts": ["At 250 °C its product mostly falls back."]}}]}}, "inhibitor_on_the_clean_surfaces": {"Cu(111)": {"cell": "1.48 nm², 108 atoms before the gas, 3×3 k-points and 510 eV", "whole_molecule": {"held_by": "1 bond between its S and the face's Cu", "shortest_distances_Å": {"its S to the face's Cu": 2.34}, "bader_charge_of_the_bound_molecule_e": 0.02, "binding_energy_eV": {"r²SCAN+rVV10": -1.64, "rev-vdW-DF2": -1.28, "optB88-vdW": -1.46, "spread": "0.36 eV (22%)"}, "vibrations": "calculated", "desorption": {"log10_prefactor_per_second_at_250_C": 19.1, "log10_rate_constant_per_second": {"r²SCAN+rVV10": [-0.1, 6.1], "rev-vdW-DF2": [4.2, 7.0, 9.0], "optB88-vdW": [2.0, 5.3, 7.5]}}}, "fastest_reaction_by_r²SCAN+rVV10_at_250_C": {"equation": "OctSH → C₈H₁₇S* + H*, by S–H scission", "doubts": ["Some of these results are doubtful; see the notes after them."], "sort": "scission of its S–H bond", "lengths_at_its_top_Å": {"S–H, parting": 1.71}, "bader_charge_of_the_gas's_atoms_at_its_end_e": -0.72, "reaction_energy_eV": {"r²SCAN+rVV10": -2.4, "rev-vdW-DF2": -1.78, "optB88-vdW": -1.88, "spread": "0.62 eV (26%)"}, "vibrations": "calculated", "log10_prefactor_per_second_at_250_C": 13.4, "notes_on_the_results": {"doubts": ["Its reaction energy is that of a lower form of the product, to which no way was calculated."]}}, "other_reactions": [{"equation": "OctSH → SH* + C₈H₁₇*", "r²SCAN+rVV10": {"reaction_energy_eV": -1.76}, "notes_on_the_results": {"doubts": ["At 250 °C its product mostly falls back."]}}]}, "HfO₂": {"cell": "2.39 nm², 210 atoms before the gas, 1×1 k-points and 540 eV", "whole_molecule": {"held_by": "1 bond between its S and the face's Hf", "shortest_distances_Å": {"its S to the face's Hf": 2.94}, "bader_charge_of_the_bound_molecule_e": 0.03, "binding_energy_eV": {"r²SCAN+rVV10": -1.53, "rev-vdW-DF2": -1.27, "optB88-vdW": -1.67, "HSE06-D3(BJ)": -1.76, "ωB97M-V": -1.65, "spread": "0.49 eV (32%)"}, "vibrations": "calculated", "desorption": {"log10_prefactor_per_second_at_250_C": 19.5, "log10_rate_constant_per_second": {"r²SCAN+rVV10": [2.5, 5.8, 8.0], "rev-vdW-DF2": [5.6, 8.3, 10.1], "optB88-vdW": [0.9, 4.5, 6.9], "HSE06-D3(BJ)": [-0.3, 3.5, 6.1], "ωB97M-V": [1.1, 4.6, 7.0], "spread": [5.9, 4.8, 4.0]}}}, "fastest_reaction_by_r²SCAN+rVV10_at_250_C": {"equation": "OH* + OctSH → C₈H₁₇S* + H₂O", "doubts": ["Some of these results are doubtful; see the notes after them."], "sort": "condensation of its S–H with the face's O–H group", "lengths_at_its_top_Å": {"S–H, parting": 1.59, "H–O, forming": 1.31, "Hf–S, forming": 2.83}, "reaction_energy_with_the_by_product_in_the_gas_eV": {"r²SCAN+rVV10": -0.26, "rev-vdW-DF2": -0.06, "optB88-vdW": -0.33, "HSE06-D3(BJ)": -0.6, "ωB97M-V": -0.36, "spread": "0.54 eV (208%)"}, "desorption_barrier_of_the_by_product_eV": {"r²SCAN+rVV10": 0.95, "rev-vdW-DF2": 0.84, "optB88-vdW": 0.92, "HSE06-D3(BJ)": 0.87, "ωB97M-V": 0.93, "spread": "0.11 eV (12%)"}, "vibrations": "calculated", "log10_prefactor_per_second_at_250_C": 12.2, "notes_on_the_results": {"doubts": ["Its rate has the by-product leave before the product takes its settled form. If the two go together, the reaction may last more readily than its rate says, by up to 1.4 decades in r²SCAN+rVV10 at 250 °C.", "A path with a saddle 0.16 eV lower was passed over, for its poorer product or its other stages."]}}, "other_reactions": [{"equation": "OctSH → C₈H₁₇S* + H*, by S–H scission", "doubts": ["Some of these results are doubtful; see the notes after them."], "r²SCAN+rVV10": {"reaction_energy_eV": -1.16}, "notes_on_the_results": {"doubts": ["At 250 °C its product mostly falls back.", "Its product is only a shoulder just past the saddle, and no settled form of it was found."]}}]}}, "inhibitor_layers": {"Cu(111)": {"form": "a layer of C₈H₁₇S from OctSH, held by S–Cu bonds (OctSH → C₈H₁₇S* + ½ H₂)", "molecules_in_the_cell": 9, "molecules_per_nm2": 6.1, "height_Å": 13.0, "bonds_to_the_face": {"S–Cu": {"for_each_molecule": 3.0, "mean_Å": 2.31}}, "share_of_the_face_hidden_from_above": 0.98, "widest_opening_from_above_Å": 0.4, "widest_opening_with_one_missing_Å": 2.4, "energy_of_adding_the_first_eV": {"r²SCAN+rVV10": -2.06, "rev-vdW-DF2": -1.6, "optB88-vdW": -1.74, "spread": "0.46 eV (22%)"}, "loss_by_heat": {"equation": "C₈H₁₇S* → C₈H₁₇* + S*", "doubts": ["Some of these results are doubtful; see the notes after them."], "reaction_energy_eV": {"rev-vdW-DF2": 1.32, "optB88-vdW": 1.26}, "vibrations": "calculated and estimated", "log10_rate_of_crossing_its_top_per_molecule_per_second": {"r²SCAN+rVV10": [-5.2, -1.7, 0.6], "rev-vdW-DF2": [-0.5, 1.7], "optB88-vdW": [-3.3, -0.2, 1.9]}, "notes_on_the_results": {"doubts": ["By r²SCAN+rVV10 at 250 °C its product mostly falls back, so its rate of crossing is an upper limit on its decomposing by this path.", "In C₈H₁₇S* → C₈H₁₇* + S* nothing was followed to the gas. Its products lie where the path ended, which may be far above their lowest places. So the molecule may decompose nearly as fast as it crosses that top."]}}, "loss_by_H₂O": {"equation": "C₈H₁₇S* + H₂O → OctSH + OH*", "doubts": ["Some of these results are doubtful; see the notes after them."], "note": "In r²SCAN+rVV10 its top is crossed far faster than this, and the rate is set by the escape of what leaves.", "reaction_energy_with_the_by_product_adsorbed_eV": {"r²SCAN+rVV10": 0.85, "rev-vdW-DF2": 0.89, "optB88-vdW": 0.77, "spread": "0.12 eV (14%)"}, "reaction_energy_with_the_by_product_in_the_gas_eV": {"r²SCAN+rVV10": 2.44, "rev-vdW-DF2": 2.27, "optB88-vdW": 2.65, "spread": "0.38 eV (16%)"}, "the_same_with_the_product_settled_to_a_lower_form_which_the_rates_do_not_use_eV": {"r²SCAN+rVV10": 2.23, "rev-vdW-DF2": 2.07, "optB88-vdW": 2.46, "spread": "0.39 eV (17%)"}, "vibrations": "calculated", "notes_on_the_results": {"doubts": ["Another proposed path, which might be lower, came to nothing in DFT.", "This is of H₂O's binding. No bound state of the whole molecule was found."]}}}, "HfO₂": {"height_Å": 8.6, "bonds_to_the_face": {"S–Hf": {"for_each_molecule": 1.6, "mean_Å": 2.61}}, "share_of_the_face_hidden_from_above": 1.0, "widest_opening_from_above_Å": 0.0, "widest_opening_with_one_missing_Å": 0.5, "face's_protons_left_in_the_cell": {"O–H": 3}, "energy_of_adding_the_first_eV": {"r²SCAN+rVV10": -0.59, "rev-vdW-DF2": -0.44, "optB88-vdW": -0.72, "HSE06-D3(BJ)": -0.98, "ωB97M-V": -0.67, "spread": "0.54 eV (92%)"}, "loss_by_heat": {"equation": "C₈H₁₇S* + H* → OctSH", "doubts": ["Some of these results are doubtful; see the notes after them."], "reaction_energy_with_the_by_product_in_the_gas_eV": {"r²SCAN+rVV10": 1.24, "rev-vdW-DF2": 1.11, "optB88-vdW": 1.56, "HSE06-D3(BJ)": 1.23, "ωB97M-V": 1.45, "spread": "0.45 eV (36%)"}, "vibrations": "calculated", "log10_rate_per_molecule_per_second": {"r²SCAN+rVV10": [3.5, 6.7, 8.7], "rev-vdW-DF2": [4.5, 7.5, 9.2], "optB88-vdW": [2.7, 5.5], "HSE06-D3(BJ)": [7.2, 8.8], "ωB97M-V": [0.7, 4.4, 6.9]}, "notes_on_the_results": {"doubts": ["The layer is crowded, in that its weakest molecule gains 0.5 eV less than a lone one in r²SCAN+rVV10. Any one molecule's loss can relieve that, so a fast loss may only thin the layer."]}}, "loss_by_H₂O": {"equation": "C₈H₁₇S* + H₂O → OctSH + OH*", "doubts": ["Some of these results are doubtful; see the notes after them."], "reaction_energy_with_the_by_product_in_the_gas_eV": {"r²SCAN+rVV10": 0.23, "rev-vdW-DF2": 0.32, "optB88-vdW": 0.7, "HSE06-D3(BJ)": 0.38, "ωB97M-V": 0.38, "spread": "0.47 eV (204%)"}, "vibrations": "calculated", "notes_on_the_results": {"doubts": ["The layer is crowded, in that its weakest molecule gains 0.5 eV less than a lone one in r²SCAN+rVV10. Any one molecule's loss can relieve that, so a fast loss may only thin the layer."]}}, "notes_on_the_results": {"doubts": ["At 200 °C, with the inhibitor at 100 Pa and what it gives off at 0.1 Pa, this layer's free energy is about 0.6 eV a cell above that of a layer of 4 molecules, by r²SCAN+rVV10 and a lone molecule's thermal terms. So it would fill only with more of the inhibitor, or less of that gas."]}}}, "precursor_on_a_full_layer": {"Cu(111)": {"note": "These take the layer as given, though r²SCAN+rVV10 doesn't show it to stay at 350 °C.", "cell": "1.48 nm², with 342 atoms in the slab and its layer, 2×2 k-points and a cutoff of 510 eV", "whole_molecule": {"held_by": "no bond or hydrogen bond, going by distances", "shortest_distances_Å": {"its Hf to an inhibitor's H": 2.89}, "bader_charge_of_the_bound_molecule_e": -0.01, "binding_energy_eV": {"r²SCAN+rVV10": -0.29, "rev-vdW-DF2": -0.29, "optB88-vdW": -0.45, "spread": "0.16 eV (55%)"}, "vibrations": "estimated", "desorption": {"log10_rate_constant_per_second": {"r²SCAN+rVV10": ["at once", "at once", "at once"], "rev-vdW-DF2": ["at once", "at once", "at once"], "optB88-vdW": [12.4, "at once", "at once"]}}}}, "HfO₂": {"note": "These take the layer as given, though r²SCAN+rVV10 doesn't show it to stay at 150 or 250 or 350 °C.", "cell": "1.19 nm², with 225 atoms in the slab and its layer, 1×1 k-points and a cutoff of 540 eV", "whole_molecule": {"held_by": "no bond or hydrogen bond, going by distances", "shortest_distances_Å": {"its Hf to an inhibitor's H": 3.0}, "height_of_its_Hf_above_the_undisturbed_layer's_highest_heavy_atom_Å": 1.6, "bader_charge_of_the_bound_molecule_e": 0.0, "binding_energy_eV": {"r²SCAN+rVV10": -0.38, "rev-vdW-DF2": -0.33, "HSE06-D3(BJ)": -0.44, "ωB97M-V": -0.44}, "vibrations": "estimated", "desorption": {"log10_rate_constant_per_second": {"r²SCAN+rVV10": ["at once", "at once", "at once"], "rev-vdW-DF2": ["at once", "at once", "at once"], "optB88-vdW": [11.7, 12.6, "at once"], "HSE06-D3(BJ)": [12.5, "at once", "at once"], "ωB97M-V": [12.6, "at once", "at once"]}}}}}, "precursor_on_a_layer_with_one_molecule_missing": {"Cu(111)": {"note": "These take the layer as given, though r²SCAN+rVV10 doesn't show it to stay at 350 °C.", "cell": "1.48 nm², with 316 atoms in the slab and its layer, 2×2 k-points and a cutoff of 510 eV", "not_searched": ["The products of scission of its Hf–Cl bond didn't keep their bonds as DFT relaxed them."], "whole_molecule": {"held_by": "no bond or hydrogen bond, going by distances", "shortest_distances_Å": {"its Cl to an inhibitor's H": 2.9}, "height_of_its_Hf_above_the_undisturbed_layer's_highest_heavy_atom_Å": 1.6, "bader_charge_of_the_bound_molecule_e": 0.01, "binding_energy_eV": {"r²SCAN+rVV10": -0.47, "optB88-vdW": -0.77}, "vibrations": "estimated", "desorption": {"log10_prefactor_per_second_at_250_C": 16.5, "log10_rate_constant_per_second": {"r²SCAN+rVV10": [12.1, 13.0, "at once"], "rev-vdW-DF2": [11.8, 12.7, "at once"], "optB88-vdW": [8.7, 10.2, 11.2], "spread": [2.8, null]}}}}, "HfO₂": {"note": "These take the layer as given, though r²SCAN+rVV10 doesn't show it to stay at 150 or 250 or 350 °C.", "cell": "1.19 nm², with 201 atoms in the slab and its layer, 1×1 k-points and a cutoff of 540 eV", "whole_molecule": {"held_by": "no bond or hydrogen bond, going by distances", "shortest_distances_Å": {"its Cl to an inhibitor's H": 2.93}, "height_of_its_Hf_above_the_undisturbed_layer's_highest_heavy_atom_Å": 0.7, "bader_charge_of_the_bound_molecule_e": 0.01, "binding_energy_eV": {"r²SCAN+rVV10": -0.41, "rev-vdW-DF2": -0.36, "optB88-vdW": -0.55, "HSE06-D3(BJ)": -0.47, "ωB97M-V": -0.46, "spread": "0.19 eV (46%)"}, "vibrations": "estimated", "desorption": {"log10_rate_constant_per_second": {"r²SCAN+rVV10": [12.9, "at once", "at once"], "rev-vdW-DF2": ["at once", "at once", "at once"], "optB88-vdW": [11.2, 12.3, 12.9], "HSE06-D3(BJ)": [12.2, 13.0, "at once"], "ωB97M-V": [12.3, "at once", "at once"]}}}, "notes_on_the_results": {"doubts": ["The whole precursor binds more strongly once it has entered between the inhibitors, which is listed as a reaction."]}}}, "comparison": {"about": "These are calculated steps on ideal slabs, and no forecast of whether or where a film grows, even where the methods agree. A rule that we built on such steps called 22 of 50 published cases of selective deposition rightly (44%), where always saying “no selectivity” gets 25. What follows comes from the same states as the rates above. The precursor's uptake is how often an empty site gains it for at least a second. Where the bound molecule stays that long, every collision is assumed to count, less any that a calculated saddle before that state turns back. Otherwise it's the collisions times the chance of its likeliest reaction that leaves its central atom there. It has a range where a product can fall back or carry that atom off, or where the whole molecule, if it ignored its neighbours, would fill most sites but leaves within a second, as the further step that uses that state up takes a second or no time. Where r²SCAN+rVV10 has a by-product leave within that second, its calculated exit is the further step, and gives no range. By our own criterion the inhibitor stays where a lone molecule takes the layer's form within 100 s at 100 Pa, and then can't return to the gas within a second. A form that loses an H to a metal, or an acidic one to a bare metallic nitride's N or a metal's adsorbed O (whose hop to the metal is assumed), stays instead unless it's over 0.2 eV uphill in free energy, with that H adsorbed or gone as H₂ at 0.1 Pa, and always where we lack the H's energy. The layer is then taken to be complete, unless heat removes one of its molecules, or takes one over the top of a scission on a metal (other than a β hydrogen's), within a second, which may only thin it, and the precursor then has no rate. Nor has it where a form that wouldn't last crosses such a top, or loses one of two fragments other than H, sooner than it returns to the gas. Otherwise, where no form stays the surface is taken to be clean, though a few molecules may still break there, and where only another form does, whose layer wasn't calculated, the precursor has no rate. A layer is full by our own cut-off on what a further molecule gains, and a missing molecule's site is as it was before the inhibitor came. Further bonds, cross-links and reactions of a molecule's leftover ligands are left out, and only a few sorts of loss were searched. A form that has given off a by-product is assumed not to return, though on a hydroxylated oxide it might, by taking a neighbouring OH's proton.", "the_inhibitor's_fate": {"Cu(111)": {"r²SCAN+rVV10": ["stays", "stays", "may decompose"], "rev-vdW-DF2": ["stays", "stays unless it decomposes", "may decompose"], "optB88-vdW": ["stays", "stays", "may decompose"]}, "HfO₂": {"r²SCAN+rVV10": ["thins or decomposes", "thins or decomposes", "thins or decomposes"], "rev-vdW-DF2": ["thins or decomposes", "thins or decomposes", "thins or decomposes"], "HSE06-D3(BJ)": ["thins or decomposes", "thins or decomposes", "thins or decomposes"], "ωB97M-V": ["thins or decomposes", "thins or decomposes", "thins or decomposes"]}}, "log10_of_the_precursor's_uptake_on_Cu(111)_over_that_on_HfO₂": {"without the inhibitor": {"r²SCAN+rVV10": ["-3.0 to 0.0", "-5.5 to 0.0", "-7.2 to 0.0"], "rev-vdW-DF2": ["-8.8 to 0.0", "-10.2 to 0.0", "-11.1 to -0.1"], "optB88-vdW": ["-8.1 to 0.0", "-9.6 to 0.0", "-10.6 to 0.0"], "spread": [5.8, 4.7, 3.9]}}, "at_250_C": {"the inhibitor": "By r²SCAN+rVV10, on Cu(111) the inhibitor stays, and on HfO₂ it thins or decomposes. On Cu(111) heat breaks up a better-held molecule of the layer in very roughly 10^2 s (C₈H₁₇S* → C₈H₁₇* + S*, +1.4 eV), though its fragments lie so high, where its path ended, that they would nearly always rejoin. What that leaves can differ from the calculated gap. On HfO₂ heat removes a better-held molecule of the layer in about 10^-7 s (C₈H₁₇S* + H* → OctSH, +1.2 eV). What that leaves can differ from the calculated gap. On HfO₂ H₂O removes a better-held molecule of the layer in about 10^-4 s (C₈H₁₇S* + H₂O → OctSH + OH*, +0.2 eV), which may only thin it, as it's crowded. What that leaves can differ from the calculated gap.", "without the inhibitor": "By r²SCAN+rVV10, on Cu(111) the precursor is taken up by reacting (HfCl₄ → HfCl₃* + Cl*), at about 10^-1 s⁻¹, or at about 10^4 s⁻¹ if that product, which can fall back, is used up at once. On HfO₂ the precursor binds by 2.8 eV and stays, and is assumed to be taken up at every collision, which is an upper limit, as any barrier on its way in is left out. Its calculated uptake is left undecided between the two by all 3 methods."}}, "run_times": {"about": "Measured hours of all the calculations that this pair draws on, most of which other records share. A card is a GPU.", "programs": ["dft", "dft", "PET-MAD-S 1.6.0", "dft-python", "simple-dftd3 1.7"], "r²SCAN+rVV10": {"core_hours": 3968.21}, "rev-vdW-DF2": {"core_hours": 360.28}, "optB88-vdW": {"core_hours": 365.83}, "HSE06-D3(BJ)": {"core_hours": 364.47, "card_hours": 0.07}, "ωB97M-V": {"core_hours": 1293.51, "card_hours": 0.18}, "searches, and other runs": {"core_hours": 2030.23, "card_hours": 0.4}}}